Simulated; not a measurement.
{"step": "CH2CNHC* → CH2CNC* + H*", "face": "CoSi(100)", "about": "Part of a network of reactions for the thermal atomic layer deposition of CoSi on itself. The slab was cut from the crystal at rev-vdW-DF2's lattice (a = 4.419 Å), and is 7.5 Å thick, with its lowest 50% of atoms held and Co and Si outermost. In rev-vdW-DF2 it had the lowest surface energy, by only 1 to 3%, of 29 endings of 6 low-index faces that aren't polar, each in its smallest cell, at chemical potentials midway between those of the film's equilibria with its two neighbouring solids. In rev-vdW-DF2's tests of this slab with Cl, CO and an adatom, a finer k-mesh than the energies' moved an energy of adsorption by up to 0.008 eV (0.5%), a wider cell (where the site was the same) by 0.005 eV (0.3%), and more held layers by 0.01 eV (0.7%), where the percentages are of those energies' mean size. The clean slab has no moment in rev-vdW-DF2, but r²SCAN+rVV10 has a magnetic state that is 20 meV an atom lower, which isn't used.", "method": "Plane-wave PAW DFT in our DFT code. rev-vdW-DF2 made the structures and vibrations, from starts that learned potentials proposed, and r²SCAN+rVV10, optB88-vdW and RPBE are single points on those structures. optB88-vdW is close kin to rev-vdW-DF2, so their agreement shows little, and RPBE has no dispersion, so it binds large fragments too weakly. A star marks what is adsorbed. Each fragment is alone in its cell on a clean face, where a film that grows is crowded and rough. Energies are electronic, with no zero-point energy unless they say so. The slab is Co48Si48, with its lowest 48 atoms held, in a cell of 1.17 nm² by 22.5 Å, with a dipole correction. Its k-mesh is 2×2 shifted for structures and 3×3 for energies, which are extrapolated from a Gaussian smearing of 0.2 eV. Each energy had a search for lower electronic states. rev-vdW-DF2's also tested for a magnet, and the other methods have spin only where it found one. Wavenumbers are with the slab held still, so by the reduced mass the stretch of a bond to one of its atoms is too low, by up to about half where that atom is much the lighter. Reactants and products are each at their lowest found, and apart, from runs that aren't among those timed here. Atoms count as bonded within 1.22 times the sum of their covalent radii plus 0.1 Å, and hollows of different stacking aren't told apart.", "search": "The learned potential PET-MAD began 18 scans and 40 guesses with the bonds half made, and refined the lowest, which it also tried at 24 other places. Another learned potential climbed from 32 copies of the lowest tops. DFT tried 3 of the lowest paths, and a lower one may exist. Moves between sites and conformers are taken to be faster than the step. One calculator jumped between all these structures, which is the likely cause of any warning on its trajectory's energy.", "known_errors": ["Against 15 barriers of small molecules on Ru, Rh, Ir and NiAl, derived from measurements (three are those of functionals that match molecular beams, one of them RPBE), the mean absolute error was 0.41 eV (46% of the mean size) in rev-vdW-DF2, 0.50 (55%) in r²SCAN+rVV10, 0.35 (39%) in optB88-vdW and 0.16 (18%) in RPBE. On average rev-vdW-DF2 put the 7 from the gas 0.56 eV (77%) too low, the 5 splittings on the surface 0.29 eV (31%) too low and the 3 recombinations 0.28 eV (22%) too high. In rev-vdW-DF2, 29 differences between them of over 0.2 eV (0.87 on average) were 58% off, and 86% had the right sign. So rev-vdW-DF2 missed our pass mark (0.2 eV and 25%, with differences under 50% off and 85% right in sign). RPBE met it. Trends between faces are barely tested. No measured case had a halogen, a precursor or a large ligand, or was on Mo or a silicide.", "A random 162 steps were searched again on PET-MAD alone, about three times as hard and from another seed. In rev-vdW-DF2 its top was over 0.1 eV lower (about 14% of a typical barrier) in 24, and that much higher in 11. Only 10 of the lower ones were converged saddles that lead to the products, and those were at most 0.5 eV lower.", "As a test of the program alone, VASP made r²SCAN+rVV10 single points on the same structures for 1099 steps of smaller fragments without spin. Its barriers differed from our DFT code's by a mean 0.004 eV (0.6% of their mean size), and by at most 0.03."], "outcome": "The top is a saddle that was converged on DFT's forces, with a negative curvature along its mode. DFT relaxations from its two sides gave the structures before and after it. Those could stop at 0.05 eV/Å, so either may be a shelf and no true minimum.", "top_above_the_reactants_eV": {"rev-vdW-DF2": 1.42, "r²SCAN+rVV10": 1.51, "optB88-vdW": 1.4, "RPBE": 1.4, "range": "0.11 eV, 8% of their mean size (0.11 eV without RPBE)"}, "reaction_energy_eV": {"rev-vdW-DF2": -0.2, "r²SCAN+rVV10": -0.21, "optB88-vdW": -0.3, "RPBE": -0.28, "range": "0.10 eV, 40% of their mean size (0.10 eV without RPBE)", "signs": "agree"}, "rates": {"about": "By transition-state theory, at kT/h over the highest in free energy of the top and the two sides, with no tunnelling, diffusion or count of equivalent paths. Where two fragments meet, a constant is per site, and is to be multiplied by both coverages. The adsorbate's atoms vibrate harmonically on a rigid slab, with imaginary modes and those under 50 cm⁻¹ raised to that, which understates the entropy of what is loosely bound.", "°C": [200, 300, 400], "forward": {"rev-vdW-DF2_zero_point_change_to_the_top_eV": -0.18, "rev-vdW-DF2_prefactor_over_the_top_at_300_°C_per_s": "5.4e+12", "log10_rate_constant_per_s": {"rev-vdW-DF2": [-0.6, 1.8, 3.5], "r²SCAN+rVV10": [-1.5, 1.0, 2.8], "optB88-vdW": [-0.3, 2.0, 3.6], "RPBE": [-0.4, 2.0, 3.6], "range": [1.2, 1.0, 0.8], "range_without_RPBE": [1.2, 1.0, 0.8]}}, "backward": {"rev-vdW-DF2_zero_point_change_to_the_top_eV": -0.05, "rev-vdW-DF2_prefactor_over_the_top_at_300_°C_per_s": "4.5e+12", "log10_rate_constant_per_s": {"rev-vdW-DF2": [-4.2, -1.2, 0.9], "r²SCAN+rVV10": [-5.3, -2.1, 0.1], "optB88-vdW": [-5.0, -1.9, 0.3], "RPBE": [-4.8, -1.8, 0.4], "range": [1.1, 0.9, 0.8], "range_without_RPBE": [1.1, 0.9, 0.8]}}}, "in_rev-vdW-DF2": {"apart": {"CH2CNHC*": "C to 2 Co and 1 Si; C to 1 Co and 1 Si; C to 1 Co", "CH2CNC*": "C to 1 Co (×2); C to 1 Co and 1 Si", "H*": "H to 1 Co and 1 Si"}, "along_the_path": {"before": {"eV_against_the_top_on_the_structures_mesh": -1.36, "parting_N2–H3_Å": 1.02, "bonded": "C to 1 Co and 1 Si (×2); C to 1 Co"}, "top": {"eV_against_the_top_on_the_structures_mesh": 0.0, "parting_N2–H3_Å": 1.33, "bonded": "C to 1 Co (×2); C to 1 Co and 1 Si"}, "after": {"eV_against_the_top_on_the_structures_mesh": -1.37, "parting_N2–H3_Å": 2.73, "bonded": "C to 1 Co (×2); H to 1 Co and 1 Si; C to 1 Co and 1 Si"}}, "at_the_top": {"bonds_to_the_slab_Å": {"C1–Co(s)": [1.74], "C4–Si(s)": [1.92], "C4–Co(s)": [2.03], "C5–Co(s)": [2.09]}, "own_bonds_Å": {"C1–N2": 1.27, "N2–H3": 1.33, "N2–C4": 1.47, "C4–C5": 1.41, "C5–H6": 1.09, "C5–H7": 1.09}, "bader_charge_e": -1.08, "bader_charges_e": {"C1": 0.39, "N2": -1.2, "H3": 0.17, "C4": -0.42, "C5": -0.12, "H6": 0.05, "H7": 0.05}, "work_function_eV": {"clean": 4.79, "with_it": 4.75}, "d_band_centre_of_the_bonded_atoms_when_clean_eV": -1.05, "largest_move_of_a_slab_atom_Å": 0.25, "wavenumbers_cm-1": "1470i 217 240 253 327 393 456 482 521 622 738 786 893 938 1059 1099 1259 1432 1524 3025 3115", "structure_Å": "C1 0.00 0.00 1.38; N2 0.83 0.82 1.90; H3 2.02 0.49 1.41; C4 1.02 2.23 1.55; C5 2.24 2.78 2.00; H6 2.36 3.87 1.99; H7 2.83 2.25 2.75; Co(s) -0.68 -0.94 0.08; Si(s) 0.08 3.11 0.13; Co(s) 2.40 2.02 0.06"}}, "run_times": ["a search for a fragment's poses with the learned potential PET-MAD (103 atoms): 598 s on 16 vCPUs (AMD EPYC).", "a search for a step's saddles with the learned potential PET-MAD (103 atoms): 1,052 s on 16 vCPUs (AMD EPYC).", "rev-vdW-DF2 search for a saddle and its ends in our DFT code, with the learned potential PET-MAD choosing the steps, 2 runs (103 atoms): 616 to 1,356 s each on 16 vCPUs (Intel Xeon).", "rev-vdW-DF2 relaxation of a slab in our DFT code (96 atoms): 26 s on 16 vCPUs (AMD EPYC).", "rev-vdW-DF2 single point on a slab in our DFT code, with a search for lower electronic states, 3 runs (96 to 103 atoms): 20 to 515 s each on 16 vCPUs (AMD EPYC).", "r²SCAN+rVV10 single point on a slab in our DFT code, with a search for lower electronic states, 2 runs (96 to 103 atoms): 140 to 174 s each on 16 vCPUs (AMD EPYC).", "optB88-vdW single point on a slab in our DFT code, with a search for lower electronic states, 2 runs (96 to 103 atoms): 38 to 101 s each on 16 vCPUs (AMD EPYC, Intel Xeon).", "RPBE single point on a slab in our DFT code, with a search for lower electronic states, 2 runs (96 to 103 atoms): 33 to 63 s each on 16 vCPUs (AMD EPYC, Intel Xeon).", "searches for saddles and their ends with a learned potential, and not DFT (103 atoms): 7 s on one shared H100.", "rev-vdW-DF2 force constants of an adsorbate by finite differences in our DFT code, 2 runs (103 atoms): 362 to 856 s each on 16 vCPUs (AMD EPYC, Intel Xeon)."]}